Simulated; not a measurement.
{"formula": "LiAlMo2O8", "space_group": "P-1", "property": "spin–orbit splittings at the band edges", "method": {"name": "r²SCAN with spin–orbit coupling", "program": "dft", "known_error": "In our tests on 11 semiconductors with no atom heavier than tellurium, r²SCAN's split-off energies were typically 5% under the measured ones (in Carrier and Wei, arXiv:cond-mat/0403409), while its gaps are usually too narrow, and its spin splittings have had only one test against measurement (Sakano et al., arXiv:1205.3005)."}, "notes": ["The bands, and so the gap, were made self-consistent with spin–orbit coupling, with no atom moved.", "The crystal has an inversion, which with time reversal keeps every level twofold, so no band's spins are split.", "Coordinates of k are in the reciprocal axes of the conventional cell.", "The remaining notes are on the crystal's structure and ground state.", "In a wide-gap oxide of Ti, V, Nb, Ta, Mo or W, the gap in r²SCAN is typically 0 to 15% below the measured edge of absorption, by our tests."], "structure": {"cell": {"a": 6.626, "b": 7.024, "c": 7.184, "alpha": 90.93, "beta": 110.7, "gamma": 105.29}, "sites": [["Li", "2i", 0.2311, 0.0535, 0.2438], ["Al", "2i", 0.4089, 0.5995, 0.8243], ["Mo", "2i", 0.1776, 0.5322, 0.2855], ["Mo", "2i", 0.3328, 0.0771, 0.7893], ["O", "2i", 0.0912, 0.9854, 0.8361], ["O", "2i", 0.1202, 0.5536, 0.8433], ["O", "2i", 0.2514, 0.5396, 0.5477], ["O", "2i", 0.2498, 0.0762, 0.5356], ["O", "2i", 0.281, 0.774, 0.24], ["O", "2i", 0.3136, 0.3681, 0.2207], ["O", "2i", 0.4241, 0.3467, 0.8905], ["O", "2i", 0.4752, 0.8762, 0.8458]], "relaxed_in": "r²SCAN", "starting_structure": "a measured one from the Crystallography Open Database"}, "values": {"r²SCAN_gap_without_the_coupling_eV": 4.06, "r²SCAN_gap_with_the_coupling_eV": 4.06, "valence_top_at": "near k = (0.33, −0.5, 0.42)", "conduction_bottom_at": "near k = (0.38, 0.21, 0.04)", "valence_spin_splitting_meV": 0, "valence_spin_splitting_coefficient_α_eV_Å": 0, "conduction_spin_splitting_meV": 0, "conduction_spin_splitting_coefficient_α_eV_Å": 0}, "ground_state": {"method": "r²SCAN", "program": "dft", "energy_above_hull_meV_per_atom": 0, "magnetic_order": "none"}, "notes_on_the_results": {"notes": ["Without the coupling, neither edge is a threefold level that lies clear of the other bands, so no split-off energy is given."]}, "run_times": {"this_property": ["r²SCAN+SOC single point with band energies (24 atoms, 36 k-points, with a search for the band edges over many further k-points): 21 s on 16 vCPUs (AMD EPYC)."]}}